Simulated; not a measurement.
{"formula": "NiGa2", "space_group": "I4/mmm", "property": "optical response and colour of a metal", "method": {"name": "r²SCAN", "program": "dft", "known_error": "In our tests on 21 metals, its reflectance near 633 nm missed the measured one by 4 percentage points in the median, but by 19 to 28 in copper, TiN and AuAl₂, and in an earlier test by 38 in VN."}, "notes": ["The spectrum is that of independent particles, without local fields or spin–orbit coupling. The free electrons' damping isn't calculated, but taken as 0.1 eV. The transitions between bands are smeared by 0.1 eV, and their lifetimes, which would smooth peaks and dips, are left out.", "A reflectance is a flat surface's at normal incidence, and the colour is that of its mirror reflection in daylight. They and ε are means over polarisations. The film is free-standing and has that mean ε, and the sunlight is AM1.5G. The sphere is far smaller than the wavelength, and a value for a range is a mean over photon energy. The dip is the lowest clear local minimum from 390 to 750 nm, and its place is only rough.", "The lowest plasmon is taken as the first energy at which ε₁ rises through zero with an ε₂ under 2, or under 5 if that zero is sharp. The strongest peak of energy loss can lie far higher. Over 8 eV ε₁ often grazes zero, so the plasmon can be many eV wide, and another zero could have counted. Its energy hasn't been tested against measurement."], "structure": {"cell": {"a": 3.986, "c": 11.192}, "sites": [["Ni", "4e", 0, 0, 0.1188], ["Ga", "4c", 0, 0.5, 0], ["Ga", "4d", 0, 0.5, 0.25]], "relaxed_in": "r²SCAN", "starting_structure": "a calculated one from the Alexandria database"}, "values": {"unscreened_plasma_energy_of_free_electrons_eV": 6.71, "least_unscreened_plasma_energy_over_polarisations_eV": 5.77, "polarisation_of_plasmon_and_onset": "across c", "lowest_plasmon_eV": 14.82, "interband_onset_eV": null, "reflectance_percent": {"450 nm": 49, "550 nm": 52, "633 nm": 53, "650 nm": 53}, "permittivity_at_633_nm": {"ε1": 0.73, "ε2": 17}, "dip_in_reflectance": {"wavelength_nm": 480, "reflectance_percent": 47}, "interband_ε2": {"0.5 eV": 43, "0.75 eV": 29, "1 eV": 12, "1.25 eV": 13, "1.5 eV": 15, "2 eV": 17, "3 eV": 17, "5 eV": 8.8}, "colour_CIELAB": {"L*": 77, "a*": 2, "b*": 3, "C*": 3}, "sunlight_absorbed_by_an_opaque_piece_percent": 37, "daylight_through_a_10_nm_film_percent": 26, "width_of_hyperbolic_range_eV": 0.0, "absorption_of_a_small_sphere_in_water_um2_per_um3": {"400 to 700 nm": 16, "700 to 1350 nm": 6.1}, "mean_interband_ε2_from_800_to_2500_nm": 20}, "ground_state": {"method": "r²SCAN", "program": "dft", "energy_above_hull_meV_per_atom": 30, "magnetic_order": "none"}, "notes_on_the_results": {"notes": ["The free electrons' plasma energy is 6.71 eV (7.1 across c and 5.8 along c). The plasmon is given for light polarised across c, where the crystal conducts best. That polarisation's ε₁ first rises through zero at 2.47 eV, but with an ε₂ of 12 that is too damped to count as a plasmon. The lowest zero that is sharp, or has little loss, is the plasmon at 14.82 eV.", "Up to 8 eV, the mean ε₂ of the transitions between bands has local peaks of 41 at 0.5 eV and 18 at 2.1 eV. For light polarised across c, the ε₂ of the transitions between bands is already over 1 at 0.3 eV, the lowest energy that is looked at, so no onset is given. A clear window, in which it stays under 1 just above the plasmon, is looked for only where the plasmon lies under 5 eV.", "At 633 nm, by axis, ε is −3.5 + 14i across c and 9.1 + 24i along c.", "The absorption of a small sphere of it in water has no strong, clear peak between 0.5 and 5 eV, but rises to 60 μm² per μm³ by 5 eV. The sphere's plasmon needs ε₁ near −3.5 and a small ε₂.", "From 1.33 eV to 2.17 eV, ε₁ is negative for one polarisation and positive for another, and that is the widest of several such stretches. But to count as hyperbolic it has to be larger in size than ε₂ in both, and no such range is 0.05 eV wide. Within that stretch it comes nearest at 1.51 eV, where ε is −11 + 16i across c and 7.9 + 19i along c."]}, "run_times": {"this_property": ["r²SCAN single point with independent-particle optics (6 atoms, 800 k-points, 400-point k-mesh for the optics, 84 bands, k·p interpolation between the k-points): 54 s on 4 vCPUs (AMD EPYC)."]}}